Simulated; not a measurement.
{"formula": "CaMg5Rh6", "space_group": "Immm", "property": "electric field gradients and quadrupole couplings", "method": {"name": "r²SCAN", "program": "dft", "known_error": "In our tests on 74 crystals, 83 quadrupole couplings of various elements lay typically 10% from the measured ones, and within 25% four times in five, though small ones can be far off."}, "notes": ["The gradients are for atoms at rest. Vzz is the tensor's principal value of largest size. A coupling is the size of eQVzz/h, for the isotope's tabulated quadrupole moment Q (Stone, IAEA, INDC(NDS)-0833, 2021). A site's number counts its element's sites in the structure's order."], "caution": "Some of these results are doubtful; see the notes after them.", "values": {"sites": {"Ca": {"Vzz_1e21_V_per_m2": null}, "Mg1": {"Vzz_1e21_V_per_m2": 0.38, "asymmetry": 0.83, "Vzz_axis": "along b", "isotope": "25Mg", "quadrupole_coupling_size_MHz": 1.84, "highest_NQR_line_MHz": 0.5}, "Mg2": {"Vzz_1e21_V_per_m2": 0.01}, "Mg3": {"Vzz_1e21_V_per_m2": 0.22, "asymmetry": 0.83, "Vzz_axis": "along a", "isotope": "25Mg", "quadrupole_coupling_size_MHz": 1.04, "highest_NQR_line_MHz": 0.282}, "Rh1": {"Vzz_1e21_V_per_m2": -2.19, "asymmetry": 0.72}, "Rh2": {"Vzz_1e21_V_per_m2": 1.78, "asymmetry": 0.32}}}, "structure": {"cell": {"a": 4.437, "b": 6.303, "c": 13.312}, "sites": [["Ca", "2a", 0, 0, 0], ["Mg", "2d", 0.5, 0, 0.5], ["Mg", "4i", 0, 0, 0.3309], ["Mg", "4j", 0.5, 0, 0.166], ["Rh", "4h", 0, 0.233, 0.5], ["Rh", "8l", 0, 0.2589, 0.1713]], "relaxed_in": "r²SCAN", "starting_structure": "a calculated one from the Alexandria database"}, "ground_state": {"method": "r²SCAN", "program": "dft", "energy_above_hull_meV_per_atom": 56, "magnetic_order": "none"}, "notes_on_the_results": {"notes": ["In 10²¹ V/m², Vzz comes out as −0.09 (asymmetry 0.34) at Ca. That isn't given as a value, since it changes much with the k-points.", "At Mg2, a coarser mesh of k-points changes the gradient by 53%.", "At Rh1 and Rh2, a coarser mesh of k-points may change the gradient by up to a quarter, or by 0.04 × 10²¹ V/m² where it is small.", "At Mg2 the asymmetry comes out as 0.04, with Vzz along a, and 25Mg's coupling and highest NQR line as 0.054 and 0.016 MHz. Only Vzz is given as a value, and it shows only that the gradient is near zero, since in a metal so small a one may be mostly the k-mesh's noise.", "Where the asymmetry is near 1, Vzz's sign and axis say little."]}, "run_times": {"this_property": ["r²SCAN single point with electric field gradients (12 atoms, 1,080 k-points): 18 s on 16 vCPUs (Intel Xeon).", "r²SCAN single point with electric field gradients (12 atoms, 480 k-points): 19 s on 4 vCPUs (AMD EPYC).", "Together these used 6.1 vCPU-minutes."]}}